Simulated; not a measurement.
{"formula": "Sc4S3", "space_group": "Cmmm", "property": "optical response and colour of a metal", "method": {"name": "r²SCAN", "program": "dft", "known_error": "In our tests on 21 metals, its reflectance near 633 nm missed the measured one by 4 percentage points in the median, but by 19 to 28 in copper, TiN and AuAl₂, and in an earlier test by 38 in VN."}, "notes": ["The spectrum is that of independent particles, without local fields or spin–orbit coupling. The free electrons' damping isn't calculated, but taken as 0.1 eV. The transitions between bands are smeared by 0.1 eV, and their lifetimes, which would smooth peaks and dips, are left out.", "A reflectance is a flat surface's at normal incidence, and the colour is that of its mirror reflection in daylight. They and ε are means over polarisations. The film is free-standing and has that mean ε, and the sunlight is AM1.5G. The sphere is far smaller than the wavelength, and a value for a range is a mean over photon energy.", "The lowest plasmon is taken as the first energy at which ε₁ rises through zero with an ε₂ under 2, or under 5 if that zero is sharp. The strongest peak of energy loss can lie far higher. Over 8 eV ε₁ often grazes zero, so the plasmon can be many eV wide, and another zero could have counted. Its energy hasn't been tested against measurement."], "structure": {"cell": {"a": 7.232, "b": 10.189, "c": 3.638}, "sites": [["Sc", "4g", 0.2498, 0, 0], ["Sc", "4j", 0, 0.2501, 0.5], ["S", "2c", 0.5, 0, 0.5], ["S", "4e", 0.25, 0.25, 0]], "relaxed_in": "r²SCAN", "starting_structure": "a calculated one from the Alexandria database"}, "values": {"unscreened_plasma_energy_of_free_electrons_eV": 2.92, "least_unscreened_plasma_energy_over_polarisations_eV": 2.56, "polarisation_of_plasmon_and_onset": "along c", "lowest_plasmon_eV": 13.07, "interband_onset_eV": null, "reflectance_percent": {"450 nm": 47, "550 nm": 58, "633 nm": 60, "650 nm": 60}, "permittivity_at_633_nm": {"ε1": -6.9, "ε2": 13}, "interband_ε2": {"0.5 eV": 50, "0.75 eV": 40, "1 eV": 34, "1.25 eV": 26, "1.5 eV": 18, "2 eV": 13, "3 eV": 4.3, "5 eV": 4.8}, "plasmonic_quality_−ε1/ε2_at_633_nm": 0.52, "colour_CIELAB": {"L*": 80, "a*": 0, "b*": 11, "C*": 11}, "sunlight_absorbed_by_an_opaque_piece_percent": 41, "daylight_through_a_10_nm_film_percent": 41, "width_of_hyperbolic_range_eV": 0.0, "absorption_of_a_small_sphere_in_water_um2_per_um3": {"400 to 700 nm": 37, "700 to 1350 nm": 6.0}, "mean_interband_ε2_from_800_to_2500_nm": 32}, "ground_state": {"method": "r²SCAN", "program": "dft", "energy_above_hull_meV_per_atom": 10, "magnetic_order": "none"}, "notes_on_the_results": {"notes": ["The free electrons' plasma energy is 2.92 eV (2.6 along a, 2.8 along b and 3.3 along c). The plasmon is given for light polarised along c, where the crystal conducts best. That polarisation's ε₁ first rises through zero at 3.26 eV, but with an ε₂ of 3.4 that is too damped to count as a plasmon. With such a loss a zero counts only if its width is under a fifth of its energy, and this one's width is 2.14 eV. The lowest zero that is sharp, or has little loss, is the plasmon at 13.07 eV.", "For light polarised along c, the ε₂ of the transitions between bands is already over 1 at 0.3 eV, the lowest energy that is looked at, so no onset is given. A clear window, in which it stays under 1 just above the plasmon, is looked for only where the plasmon lies under 5 eV.", "At 633 nm, depending on the polarisation, it reflects 65% along a, 62% along b and 55% along c, a contrast of 10 points.", "Between 0.5 and 5 eV, a small sphere of it in water absorbs with its most prominent peak at 3.00 eV, where its cross-section for each volume is 62 μm² per μm³ and ε is −1.3 + 3.8i for the polarisation that absorbs most. The sphere's plasmon needs ε₁ near −3.5 and a small ε₂.", "From 1.06 eV to 1.70 eV, ε₁ is negative for one polarisation and positive for another, and that is the widest of several such stretches. But to count as hyperbolic it has to be larger in size than ε₂ in both, and no such range is 0.05 eV wide. Within that stretch it comes nearest at 1.44 eV, where ε is −16 + 21i along a, 7.4 + 21i along b and −14 + 15i along c."]}, "run_times": {"this_property": ["r²SCAN single point with independent-particle optics (7 atoms, 432 k-points, 60 empty bands): 20 min on 4 vCPUs (AMD EPYC)."]}}